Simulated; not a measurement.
{"formula": "CaScSb", "space_group": "I4/mmm", "property": "Bader charges", "method": {"name": "r²SCAN+rVV10, with Bader's analysis of the density", "program": "our DFT code", "known_error": "In our tests on over 100 crystals, our DFT code's and VASP's mean charges of an element differed by 0.01 e in the median, and by about 0.3 e at most, in perchlorates, where our DFT code's match a calculation with all the electrons."}, "notes": ["A Bader charge is not an oxidation state: in a salt it's usually smaller, and in an alloy it also counts how the atoms share the space.", "Our own script averages the atoms' charges, and gives any maximum of the density on a bond between two like atoms of a non-metal or metalloid to those atoms.", "Electrons between the atoms, as in an electride, count as an atom's unless the density has a maximum there.", "The values leave out spin–orbit coupling.", "The remaining notes are on the crystal's structure and ground state.", "r²SCAN+rVV10 can give a metal moments that are too large, or that the real one lacks, and can choose the wrong order."], "caution": "The crystal's structure or ground state is in some doubt; see the notes after the results.", "structure": {"cell": {"a": 4.506, "c": 16.161}, "sites": [["Ca", "4e", 0, 0, 0.1716], ["Sc", "4c", 0, 0.5, 0], ["Sb", "4e", 0, 0, 0.3712]], "relaxed_in": "r²SCAN+rVV10", "starting_structure": "a calculated one, made by putting other elements into a structure from the Materials Project or the Crystallography Open Database and relaxing it with the learned potential PET-OMat"}, "values": {"mean_charges_e": {"Ca": 1.36, "Sc": 0.8, "Sb": -2.16}, "mean_basin_volumes_Å3": {"Ca": 15.6, "Sc": 18.6, "Sb": 47.8}}, "ground_state": {"method": "r²SCAN+rVV10", "program": "our DFT code", "energy_above_hull_meV_per_atom": 0, "magnetic_order": "ferromagnetic", "kind_of_order_is_decided_in_this_method": false}, "notes_on_the_results": {"notes": ["The remaining notes are on the crystal's structure and ground state.", "The magnetic order is undecided, since the lowest states are too close to rank with confidence."]}, "run_times": {"this_property": ["Our DFT code, r²SCAN+rVV10 single point with Bader charges (6 atoms, 512 k-points, spin-polarised): 47 s on 4 vCPUs (AMD EPYC)."]}}